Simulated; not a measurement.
{"formula": "Ca3Ga2N4", "space_group": "C2/c", "property": "point defect", "of": {"defect": "Ca on Ga's site"}, "method": {"name": "r²SCAN supercell at one k-point, searched from several starting structures in PBEsol, corrected for its size, and set against HSE06's band edges", "program": "VASP 6.6.1, with our DFT code for the band edges and the permittivity, and pydefect 0.10.1 for the correction", "known_error": "This sort of defect wasn't checked systematically, but donors' levels deeper than 0.1 eV were 0.4 eV from measured ones on average, and anion vacancies' 0.6 eV, and localised holes were up to 0.8 eV too deep; formation energies were 0.5 eV off for Schottky and Frenkel pairs, nearly all in halides, and a like calculation of neutral oxygen vacancies was 0.8 eV off."}, "notes": ["Charges from +1 to −1 were calculated, in a supercell of 72 atoms whose images lie 10.0 Å apart. There, at one mean-value k-point, away from Γ, VASP relaxed six defect structures with PBEsol, and then, with r²SCAN, the best at each charge that the defect held. A relaxation stops, often at its first step in the second functional, once it is predicted to gain under 4 meV more in the first or 8 meV in the second, and that gain is counted. One that runs out of steps may have up to 50 meV left. The size correction (after Kumagai and Oba) uses a static permittivity of 16 to 23 by axis.", "N₂ is taken as no richer than at 1000 K and 1 bar, and all else is at 0 K.", "The remaining notes are on the crystal's structure and ground state.", "The gap in r²SCAN is typically 20 to 30% too narrow, by our tests."], "caution": "Some of these results are doubtful; see the notes after them.", "structure": {"cell": {"a": 10.628, "b": 8.321, "c": 5.553, "beta": 91.19}, "sites": [["Ca", "4e", 0, 0.1016, 0.25], ["Ca", "8f", 0.1163, 0.3647, 0.5449], ["Ga", "8f", 0.203, 0.1192, 0.9054], ["N", "8f", 0.1178, 0.325, 0.0185], ["N", "8f", 0.158, 0.0812, 0.568]], "relaxed_in": "r²SCAN", "starting_structure": "a measured one from the Crystallography Open Database"}, "values": {"host_band_gap_eV": 3.18, "stable_charges": [0, -1], "further_charges_may_be_stable": true, "transition_levels": [{"charges": "0/-1", "above_valence_band_eV": 0.68, "below_conduction_band_eV": 2.5, "kind": "hole localised at the defect"}], "formation_energy_with_fermi_level_at_valence_band_top_eV": {"0": 2.59, "-1": 3.26}, "formation_energy_with_fermi_level_in_mid_gap_eV": 1.67, "growth_for_these_energies": {"favours_the_defect": "most", "chemical_potentials_from_elements_at_0_K_eV": {"Ca": -1.02, "Ga": -0.6}, "in_equilibrium_with": ["N₂ gas at 1000 K and 1 bar", "solid Ca₃GaN₃ from the Materials Project"]}, "opposite_growth": {"chemical_potentials_from_elements_at_0_K_eV": {"Ca": -1.16, "Ga": -0.4}, "in_equilibrium_with": ["N₂ gas at 1000 K and 1 bar", "solid CaGaN from the Materials Project"], "adds_to_formation_energy_eV": 0.35}, "unpaired_electrons": {"0": 1, "-1": 0}, "capture_of_a_carrier": {"charge_before": 0, "captures": "electron", "zero_phonon_line_eV": 2.5, "relaxation_energy_eV": 0.66, "mean_phonon_energy_meV": 53, "huang_rhys_factor": 12.5, "classical_barrier_to_nonradiative_capture_eV": 1.28, "emission_peak_if_radiative_eV": 1.84, "emission_width_at_300_K_eV": 0.5}}, "ground_state": {"method": "r²SCAN", "program": "our DFT code", "energy_above_hull_meV_per_atom": 0, "magnetic_order": "none"}, "notes_on_the_results": {"notes": ["Aligned by the mean electrostatic potential, HSE06's valence-band top lies 0.49 eV below r²SCAN's, and its conduction-band bottom 0.14 eV above r²SCAN's, whose gap is 2.55 eV with the supercell's settings. Unless it is said below, a deep level stays put while those edges move, so its depth changes by that edge's shift.", "At the level (0/−1) the hole is localised on a pair of N that were 2.99 Å apart. Its energy is taken from the orbital that it empties, in the distorted cell with that orbital filled, since r²SCAN would spread it out, and moves with the valence-band top from r²SCAN to HSE06. It isn't known whether the defect can turn positive, since no starting structure put a second hole into the first one's distortion.", "At a charge of −1, it has 4 N at 2.20 to 2.28 Å and 1 Ga at 2.64 Å, where Ga had 4 N at 1.95 to 2.04 Å and 1 Ga at 2.61 Å. At a charge of 0 the defect has the localised hole. It is shared by two N, which close from 2.99 to 2.78 Å and hold 46% and 24% of its orbital.", "At a charge of 0 the defect can capture an electron from the conduction-band bottom, which frees 2.50 eV. The atoms then move, by 1.9 amu^½ Å in mass-weighted distance, and give 0.66 eV to phonons, so the emission peaks at 1.84 eV. Of that relaxation, 0.23 eV is the correction for the cell's size, mostly for the ions' polarisation beyond it. The motion and its forces are only those within the cell. By the forces that set off that motion, the phonons' mean energy is 53 meV, and so the Huang–Rhys factor is 12. That makes the band 0.44 eV wide at half its height in the cold, and 0.50 eV at 300 K. The two states' parabolas cross 1.3 eV up, which is the classical barrier to capture without light. Any error in HSE06's gap passes into these energies. Stiff modes rule the phonons' mean energy, so the Huang–Rhys factor is a lower bound. In our tests in GaN, this method's emission peaks were 0.15 to 0.9 eV too low.", "Only the nearest neighbours are listed, so longer bonds may be left out. HSE06 often makes so wide a gap too narrow, by a few tenths of an eV or, in the widest, by over 2 eV, so levels may lie further from one edge or both than is given, and one just inside the true gap may be missed. The edges' error also passes into the formation energies of charged states, and of those with a shallow or localised carrier."]}, "run_times": {"this_property": ["Our DFT code, r²SCAN single point (18 atoms, 36 k-points): 9 s on 4 vCPUs (AMD EPYC).", "Our DFT code, HSE06 single point (18 atoms, 36 k-points): 60 s on 16 vCPUs (AMD EPYC).", "Our DFT code, r²SCAN single point with band energies (18 atoms, 90 k-points, bands at 4 k-points): 18 s on 4 vCPUs (AMD EPYC).", "Our DFT code, r²SCAN DFPT Γ-point phonons, permittivity and Born charges with their ground state (18 atoms, 72 k-points, further k-points of its own for the field's response): 47 s on 16 vCPUs (AMD EPYC).", "pydefect, finite-size charge corrections, 12 runs: 2 to 4 s each on 4 vCPUs, summing to 33 s.", "Its runs, timed or not, include those on the perfect crystal, and any on an element, but not those behind its hull of competing phases."]}}